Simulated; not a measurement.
{"formula": "GaCrVO6", "space_group": "P4_2nm", "property": "magnetic ground state among collinear orders", "method": {"name": "r²SCAN+U (U = 1 eV on Cr and 1 eV on V)", "program": "dft", "known_error": "On oxides and halides with a U in our tests, it told rightly whether a magnet has a net moment or is an antiferromagnet in 158 of 184, missed measured ordered moments by 0.3 μB on average, and gave an order to 10 of 11 that really have none. Its competing phases and elements may have used any of our builds. Put on one zero, their energies agreed within 0.13 meV per atom in nine of ten, but about one magnetic run in fifty ended in another state."}, "notes": ["The moments are spins alone, and a site's is that within a sphere whose radius is about 0.4 of its atom's shortest bond.", "A label such as O2 counts that element's sites, in the structure's order."], "caution": "Some of these results are doubtful; see the notes after them.", "structure": {"cell": {"a": 4.461, "c": 8.743}, "sites": [["Ga", "2a", 0, 0, 0], ["Cr", "2a", 0, 0, 0.3316], ["V", "2a", 0, 0, 0.6591], ["O", "4c", 0.1924, 0.1924, 0.5081], ["O", "4c", 0.2026, 0.2026, 0.8301], ["O", "4c", 0.2035, 0.2035, 0.1728]], "relaxed_in": "r²SCAN+U (U = 1 eV on Cr and 1 eV on V)", "starting_structure": "a calculated one from the Alexandria database"}, "values": {"magnetic_order": "ferromagnetic", "kind_of_order_is_decided_in_this_method": true, "net_moment_μB_per_formula_unit": 2.0, "magnetisation_T": 0.27, "site_moments_μB": {"Cr": 1.76, "V": 0.11, "O2": -0.09, "O3": -0.04}, "list_of_orders": [{"order": "parallel spins", "energy_meV_per_magnetic_atom": 0}, {"order": "spins opposed in none of the Cr–Cr pairs at 4.46 Å and half at 5.39 Å", "energy_meV_per_magnetic_atom": 1.7}, {"order": "spins opposed in none of the Cr–Cr pairs at 4.46 Å and all at 5.39 Å", "energy_meV_per_magnetic_atom": 3.0}, {"order": "spins opposed in 1/4 of the Cr–Cr pairs at 4.46 Å and 1/4 at 5.39 Å", "energy_meV_per_magnetic_atom": 4.6}, {"order": "spins opposed in all of the Cr–Cr pairs at 4.46 Å and half at 5.39 Å", "energy_meV_per_magnetic_atom": 10.9}]}, "ground_state": {"method": "r²SCAN+U", "program": "dft", "energy_above_hull_meV_per_atom": 89}, "notes_on_the_results": {"notes": ["By their coarse meshes of k-points, the list's energies can be several meV off.", "This is the lowest state found from 14 collinear starts. The list's distances and energies, per Cr, are from rougher runs with fewer k-points, on the structure relaxed from parallel spins. With the full k-points, and relaxed only where that promised a gain, the best other state of short period (spins opposed in none of the pairs at 4.46 Å and all at 5.39 Å) lies 3.1 meV per Cr higher. An order that turns over less often, as with two layers up and two down, or unevenly, as with one spin in four, lies closer to parallel spins, at +1.7 meV per Cr with the full k-points, but isn't counted as the best other state. The list leaves out further states, from +8.1 up.", "The electrons with a U may settle in several states, and this is the lowest that a search found in this cell.", "In our tests on oxides of tetravalent or pentavalent Cr, so narrow a gap in r²SCAN with a U was typically a quarter of HSE06's. So it may be several times too narrow, though the only one that we could set against measurement was too wide."]}}